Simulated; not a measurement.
{"formula": "CuPd2O4", "space_group": "Fd-3m", "property": "relaxed structure and formation energy", "method": {"name": "r²SCAN", "program": "dft", "known_error": "On oxides and halides in our tests, it missed measured formation enthalpies by 0.07 eV per atom and volumes by 1% on average. Its competing phases and elements may have used any of our builds. Put on one zero, their energies agreed within 0.13 meV per atom in nine of ten, but about one magnetic run in fifty ended in another state."}, "notes": ["A learned potential took the relaxation's first steps, and DFT finished it. No distortion of lower symmetry was looked for, except any that an order of spins or orbitals brings, so the crystal may be unstable against one.", "The hull is built from a list of measured and predicted phases of these elements, in the same method. Most of those were relaxed by a learned potential and then loosely by DFT, which in a few left the potential's cell as it was.", "In our tests the cohesive energies of 22 transition metals missed by 0.4 eV per atom on average, and a compound carries its elements' errors in proportion.", "The states at the Fermi level are averaged over about 0.1 eV.", "The formation energy is relative to fcc Cu, fcc Pd (ferromagnetic in r²SCAN, unlike the real metal; the moments lower that metal by about 10 meV per Pd atom) and O₂ molecules.", "Our list of phases has no other structure of this formula, so none was compared.", "r²SCAN binds monovalent Cu in oxides too weakly against divalent Cu and the metal, by about 0.1 eV for each Cu atom in our test against measurement. So it makes Cu₂O unstable against CuO and Cu, though the real one is stable.", "Without a U, r²SCAN can turn an insulating oxide or halide with moments into a metal.", "r²SCAN can give a metal moments that are too large, or that the real one lacks, and can choose the wrong order."], "structure": {"origin_choice": 2, "cell": {"a": 8.608}, "sites": [["Cu", "8a", 0.125, 0.125, 0.125], ["Pd", "16d", 0.5, 0.5, 0.5], ["O", "32e", 0.2586, 0.2586, 0.2586]], "relaxed_in": "r²SCAN", "before_relaxation": {"source": "a calculated one from the Open Quantum Materials Database", "space_group": "Fd-3m", "origin_choice": 2, "cell": {"a": 8.63}, "sites": [["Cu", "8a", 0.125, 0.125, 0.125], ["Pd", "16d", 0.5, 0.5, 0.5], ["O", "32e", 0.2586, 0.2586, 0.2586]]}}, "values": {"formation_energy_eV_per_atom": -0.491, "energy_above_hull_meV_per_atom": 121, "cohesive_energy_eV_per_atom": 3.84, "band_gap_eV": 0.0, "states_at_fermi_level_per_eV_per_atom": 0.42, "unenhanced_sommerfeld_coefficient_mJ_per_K2_per_mol_of_atoms": 0.99, "density_g_per_cm3": 7.09, "volume_Å3_per_atom": 11.39, "magnetic_order": "antiferromagnetic", "kind_of_order_is_decided_in_this_method": true, "net_moment_μB_per_formula_unit": 0.0, "dimensions_of_bonding": 3, "is_polar": false, "nearest_neighbours_Å": {"Cu–O": 1.99, "Pd–O": 2.08}, "neighbours": {"Cu": "4 O at 1.99 Å [CuO₄ tetrahedron]", "Pd": "6 O at 2.08 Å [PdO₆ octahedron, angles 86 to 94°]", "O": "1 Cu at 1.99 Å and 3 Pd at 2.08 Å"}, "shortest_distances_of_other_pairs_Å": {"Pd–Pd": 3.04, "Cu–Pd": 3.57, "Cu–Cu": 3.73}, "lowest_mixture_of_other_formulas": [{"formula": "CuPd3O6", "space_group": "Cmmm", "share_of_atoms": 0.714, "formation_energy_eV_per_atom": -0.573, "structure_is_from": "OQMD"}, {"formula": "CuPdO2", "space_group": "Pmna", "share_of_atoms": 0.286, "formation_energy_eV_per_atom": -0.711, "structure_is_from": "the Materials Project"}], "energy_above_that_mixture_meV_per_atom": 121}, "notes_on_the_results": {"notes": ["Through its 4 O, Cu shares corners with 12 Pd. Through its 6 O, Pd shares edges with 6 Pd, and corners with 6 Cu.", "The relaxed crystal is itself among the listed phases, one built by analogy.", "In its magnetic order, a distortion strains the crystal by up to 2.1% and shifts atoms by up to 0.01 Å, which is averaged out in the structure that is given. Before that averaging, Pd has 6 O (2 at 2.05 and 4 at 2.10 Å)."]}, "run_times": {"relaxation_and_ground_state": ["The learned potential PET-MAD, first guess at the structure, which DFT may not use (14 atoms): 11 s on 4 vCPUs (AMD EPYC).", "r²SCAN single point, 19 runs (14 atoms): from 7 s (6×6×6 k-mesh, light settings) to 34 s (5×5×5 k-mesh, spin-polarised, light settings) on 4 vCPUs (AMD EPYC), summing to 5.5 min.", "r²SCAN single point, 5 runs (spin-polarised): from 14 s to 40 s (both of those: 28 atoms, 108 k-points, light settings) on 16 vCPUs, summing to 2.2 min.", "r²SCAN relaxation, 2 runs (14 atoms, spin-polarised): 12 s (6×6×6 k-mesh, 5 steps) and 39 s (8×8×8 k-mesh, 8 steps) on 16 vCPUs (AMD EPYC).", "r²SCAN relaxation (14 atoms, 6×6×6 k-mesh, 4 steps): 11 s on 4 vCPUs (AMD EPYC).", "r²SCAN single point with band energies (14 atoms, 8×8×8 k-mesh, bands at 244 k-points, spin-polarised): 41 s on 16 vCPUs (Intel Xeon).", "Together these used 83 vCPU-minutes."]}}